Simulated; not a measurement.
{"formula": "Cr3NiB6", "space_group": "Amm2", "property": "plasma frequency and Fermi velocity", "method": {"name": "r²SCAN", "program": "The DFT code and BoltzTraP2 26.3.1", "known_error": "In our tests on 28 metals, its plasma frequencies missed the measured ones by 13% in the median and were mostly too high, most of all in the magnets Fe and FeSn, at 1.7 and 2.6 times the measured."}, "notes": ["BoltzTraP2 interpolated the bands from 1006 irreducible k-points. The sums over the Fermi surface are at 300 K, without spin–orbit coupling. The plasma frequency is Drude's, unscreened. All electrons are taken to have one mean free path λ, which isn't calculated. Correlations that make electrons heavier are left out.", "These are the figures of the magnetic order that is given, and can change much with that order.", "The remaining notes are on the crystal's structure and ground state.", "r²SCAN puts the magnetic metals Cr, Fe and Co too low in energy beside many of their compounds, so one that has been made can seem unstable, most of all where that element is among its competing phases.", "r²SCAN can give a metal moments that are too large, or that the real one lacks, and can choose the wrong order."], "caution": "The crystal's structure or ground state is in some doubt; see the notes after the results.", "structure": {"cell": {"a": 2.933, "b": 3.071, "c": 17.646}, "sites": [["Cr", "2a", 0, 0, 0], ["Cr", "2a", 0, 0, 0.2768], ["Cr", "2b", 0.5, 0, 0.132], ["Ni", "2b", 0.5, 0, 0.4072], ["B", "2a", 0, 0, 0.5832], ["B", "2a", 0, 0, 0.68], ["B", "2a", 0, 0, 0.8795], ["B", "2b", 0.5, 0, 0.5292], ["B", "2b", 0.5, 0, 0.7292], ["B", "2b", 0.5, 0, 0.8262]], "relaxed_in": "r²SCAN", "starting_structure": "a calculated one from the Materials Project"}, "values": {"plasma_frequency_eV": 1.87, "rms_fermi_velocity_1e5_m_per_s": 1.64, "resistivity_times_mean_free_path_1e-16_ohm_m2": 25.2, "lowest_plasma_frequency_eV": 1.48, "highest_plasma_frequency_eV": 2.12, "resistivity_times_mean_free_path_along_best_axis_1e-16_ohm_m2": 19.7, "resistivity_times_mean_free_path_along_worst_axis_1e-16_ohm_m2": 38.3}, "ground_state": {"method": "r²SCAN", "program": "dft", "energy_above_hull_meV_per_atom": 22, "magnetic_order": "antiferromagnetic", "kind_of_order_is_decided_in_this_method": false}, "notes_on_the_results": {"notes": ["The plasma frequency is 2.12 eV along a, 1.94 along b and 1.48 along c, with a root mean square of 1.87. On their own k-mesh, these sums have 0.40 states per eV and atom at the Fermi level.", "The resistivity times λ is 19.7 × 10⁻¹⁶ Ω m² along a, 23.7 along b and 38.3 along c, with a harmonic mean of 25.2.", "The remaining notes are on the crystal's structure and ground state.", "The magnetic order is undecided, since the lowest states are too close to rank with confidence.", "In its magnetic order, a distortion shifts atoms by up to 0.01 Å, which is averaged out in the structure that is given."]}, "run_times": {"this_property": ["r²SCAN single point with band energies, 6 runs (20 atoms, 800 k-points, spin-polarised): from 85 s (bands at 138 k-points) to 2.5 min (bands at 429 k-points) on 16 vCPUs (AMD EPYC), summing to 12 min.", "BoltzTraP2, band interpolation and Boltzmann transport, 3 runs (20 atoms, 16 bands): from 4 s (138 irreducible k-points) to 8 s (1,006 irreducible k-points) on 4 vCPUs (AMD EPYC), summing to 17 s.", "Together these used 3.1 vCPU-hours."]}}